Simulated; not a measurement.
{"formula": "Rb2CeAcSe4", "space_group": "P2/m", "property": "band gap", "method": {"name": "HSE06, without phonons or spin–orbit coupling", "program": "dft", "known_error": "We have no test on such magnets, and in our tests on 44 magnetic insulators of 3d metals HSE06 missed the measured gap by 0.7 eV on average."}, "notes": ["Whether the gap is direct is judged in the zone of the magnetic cell, which is twice as large as the crystal's primitive cell and folds its bands.", "Spin–orbit coupling, which is left out, splits a partly filled f shell, and may change this gap markedly.", "The remaining notes are on the crystal's structure and ground state.", "r²SCAN leaves the 4f electron of trivalent Ce at the Fermi level, which can make an insulator a metal. A partly filled 4f shell has several states in r²SCAN, and a calculation can end in one that is up to 0.1 eV per atom above the lowest.", "r²SCAN+rVV10 can choose the wrong magnetic order, or give one to a crystal that really has none."], "caution": "The crystal's structure or ground state is in some doubt; see the notes after the results.", "values": {"band_gap_eV": 3.12, "gap_type": "indirect, but nearly direct", "least_direct_gap_eV": 3.15, "band_gap_with_spin_orbit_eV": null}, "structure": {"cell": {"a": 7.775, "b": 4.487, "c": 8.308, "beta": 108.19}, "sites": [["Rb", "1a", 0, 0, 0], ["Rb", "1e", 0.5, 0.5, 0], ["Ce", "1f", 0, 0.5, 0.5], ["Ac", "1g", 0.5, 0, 0.5], ["Se", "2m", 0.2262, 0, 0.7045], ["Se", "2n", 0.2544, 0.5, 0.2907]], "relaxed_in": "r²SCAN+rVV10", "starting_structure": "a calculated one from the Alexandria database"}, "ground_state": {"method": "r²SCAN+rVV10", "program": "dft", "energy_above_hull_meV_per_atom": 6, "band_gap_eV": 1.08, "band_gap_with_spin_orbit_eV": 1.01, "magnetic_order": "antiferromagnetic", "kind_of_order_is_decided_in_this_method": false}, "notes_on_the_results": {"notes": ["HSE06 with spin–orbit coupling isn't set up here for magnets. The change that the coupling makes in r²SCAN+rVV10 would leave a gap of 3.06 eV, but what it does to this partly filled shell there needn't hold in HSE06.", "The remaining notes are on the crystal's structure and ground state.", "The magnetic order is undecided, since the lowest states are too close to rank with confidence.", "The gap depends on the order: in r²SCAN+rVV10 and on the same k-points, another state, with a net moment of 1.0 μB per formula unit, has a gap that is 0.08 eV narrower."]}, "run_times": {"this_property": ["HSE06 single point with band energies (16 atoms, 8 k-points, bands at 5 k-points, spin-polarised): 10 min on 32 vCPUs (Intel Xeon)."]}}